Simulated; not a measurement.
{"series": "dissociative adsorption, as the cover of the other sites changes (reaction: GeH₃SiH₃(g) → GeH₃* + SiH₃*; crystal: Si; face: (001)-2×1; at the two atoms of one dimer (bare Si and bare Si))", "what_changes": "the cover of the other sites", "about": "These values are gathered from the members' own records, and the series may have further members that aren't given here. A pair of members is compared in the methods that have both. The methods disagree on it if two put it in opposite orders, each by more than any stated margin, and it's otherwise too close to tell if one is within that margin. Signs are counted likewise. A percentage is null where the mean size is within the margin. Agreement between methods doesn't show that they're right.", "quantities": [{"quantity": "the barrier from the lowest earlier minimum on the surface to the saddle, in eV", "methods_and_checks": ["Plane-wave PAW DFT on slabs in VASP 6.6.1, with no zero-point terms. A learned potential proposed the structures, r²SCAN+rVV10 converged them, and any other method is a single point on those. This sort of step missed our check against measurements. Against 3 measured activation energies of hydrides' and HCl's sticking on Si(001) and Ge(001), with zero-point terms added and the lowest of our mechanisms for each, r²SCAN+rVV10 was off by 0.33 eV on average (98% of their mean size), and too low in each. On the same structures the error was 0.26 eV (77%) in HSE06-D3(BJ), 0.21 eV (62%) in rev-vdW-DF2, 0.19 eV (57%) in RPBE. An apparent activation energy of sticking is only a rough measure of the saddle's energy from the gas. These checks, and any counts of repeated searches, are from calculations in our DFT code, another code. On our DFT code's structures for 81 cases, VASP's barriers and energies differed from that code's by a mean 0.016 eV in r²SCAN+rVV10 (1.4% of their mean size), by 0.009 eV or less in HSE06-D3(BJ) and RPBE (under 1%), and by 0.031 eV in rev-vdW-DF2 (3%). In the 38 quickest of 64 cases that were repeated whole, r²SCAN+rVV10's values differed by a median 0.013 eV (1%). But three of those searches ended with another path or site, and had values up to fourfold, or 1.5 eV, apart. RPBE has no dispersion term, so can put a state that dispersion binds, as it does a large adsorbed molecule, far too high. The methods' agreement is therefore also counted without it. A value “on a cluster” is a hybrid's on the slab, corrected to the named method on a cluster that is cut from it, and so isn't independent of that hybrid's."], "members": [{"member": "Cl", "note": "Its own record lists a doubt.", "r²SCAN+rVV10": 0.88, "HSE06-D3(BJ)": 0.85, "rev-vdW-DF2": 0.88, "RPBE": 1.28, "ωB97M-V on a cluster": 1.02}, {"member": "H", "note": "Its own record lists a doubt.", "r²SCAN+rVV10": 0.87, "HSE06-D3(BJ)": 0.93, "rev-vdW-DF2": 0.85, "RPBE": 0.73, "ωB97M-V on a cluster": 1.14}], "agreement": {"margin": 0.03, "all methods but RPBE and ωB97M-V on a cluster": {"on_each_member's_sign": {"agree": 2, "disagree": 0}, "on_each_pair's_order": {"agree": 0, "disagree": 0, "too_close_to_tell": 1}}, "all methods": {"on_each_member's_sign": {"agree": 2, "disagree": 0}, "on_each_pair's_order": {"agree": 0, "disagree": 1}}, "HSE06-D3(BJ) against r²SCAN+rVV10": {"on_each_member's_sign": {"agree": 2, "disagree": 0}, "on_each_pair's_order": {"agree": 0, "disagree": 0, "too_close_to_tell": 1}, "mean_difference": 0.015, "mean_absolute_difference_as_percent_of_the_mean_size": 5.1, "mean_absolute_difference_in_changes_between_members_as_percent_of_their_mean_size": null}, "rev-vdW-DF2 against r²SCAN+rVV10": {"on_each_member's_sign": {"agree": 2, "disagree": 0}, "on_each_pair's_order": {"agree": 0, "disagree": 0, "too_close_to_tell": 1}, "mean_difference": -0.01, "mean_absolute_difference_as_percent_of_the_mean_size": 1.1, "mean_absolute_difference_in_changes_between_members_as_percent_of_their_mean_size": null}, "RPBE against r²SCAN+rVV10": {"on_each_member's_sign": {"agree": 2, "disagree": 0}, "on_each_pair's_order": {"agree": 0, "disagree": 0, "too_close_to_tell": 1}, "mean_difference": 0.13, "mean_absolute_difference_as_percent_of_the_mean_size": 30.9, "mean_absolute_difference_in_changes_between_members_as_percent_of_their_mean_size": null}, "ωB97M-V on a cluster against r²SCAN+rVV10": {"on_each_member's_sign": {"agree": 2, "disagree": 0}, "on_each_pair's_order": {"agree": 0, "disagree": 0, "too_close_to_tell": 1}, "mean_difference": 0.205, "mean_absolute_difference_as_percent_of_the_mean_size": 23.4, "mean_absolute_difference_in_changes_between_members_as_percent_of_their_mean_size": null}}}, {"quantity": "the largest rise on the whole way from the reactants to the products, any desorption included, in eV", "methods_and_checks": ["Plane-wave PAW DFT on slabs in VASP 6.6.1, with no zero-point terms. A learned potential proposed the structures, r²SCAN+rVV10 converged them, and any other method is a single point on those. This sort of step missed our check against measurements. Against 3 measured activation energies of hydrides' and HCl's sticking on Si(001) and Ge(001), with zero-point terms added and the lowest of our mechanisms for each, r²SCAN+rVV10 was off by 0.33 eV on average (98% of their mean size), and too low in each. On the same structures the error was 0.26 eV (77%) in HSE06-D3(BJ), 0.21 eV (62%) in rev-vdW-DF2, 0.19 eV (57%) in RPBE. An apparent activation energy of sticking is only a rough measure of the saddle's energy from the gas. These checks, and any counts of repeated searches, are from calculations in our DFT code, another code. On our DFT code's structures for 81 cases, VASP's barriers and energies differed from that code's by a mean 0.016 eV in r²SCAN+rVV10 (1.4% of their mean size), by 0.009 eV or less in HSE06-D3(BJ) and RPBE (under 1%), and by 0.031 eV in rev-vdW-DF2 (3%). In the 38 quickest of 64 cases that were repeated whole, r²SCAN+rVV10's values differed by a median 0.013 eV (1%). But three of those searches ended with another path or site, and had values up to fourfold, or 1.5 eV, apart. RPBE has no dispersion term, so can put a state that dispersion binds, as it does a large adsorbed molecule, far too high. The methods' agreement is therefore also counted without it. A value “on a cluster” is a hybrid's on the slab, corrected to the named method on a cluster that is cut from it, and so isn't independent of that hybrid's."], "members": [{"member": "Cl", "note": "Its own record lists a doubt.", "r²SCAN+rVV10": 0.88, "HSE06-D3(BJ)": 0.85, "rev-vdW-DF2": 0.88, "RPBE": 1.28, "ωB97M-V on a cluster": 1.02}, {"member": "H", "note": "Its own record lists a doubt.", "r²SCAN+rVV10": 0.87, "HSE06-D3(BJ)": 0.93, "rev-vdW-DF2": 0.85, "RPBE": 0.94, "ωB97M-V on a cluster": 1.14}], "agreement": {"margin": 0.03, "all methods but RPBE and ωB97M-V on a cluster": {"on_each_member's_sign": {"agree": 2, "disagree": 0}, "on_each_pair's_order": {"agree": 0, "disagree": 0, "too_close_to_tell": 1}}, "all methods": {"on_each_member's_sign": {"agree": 2, "disagree": 0}, "on_each_pair's_order": {"agree": 0, "disagree": 1}}, "HSE06-D3(BJ) against r²SCAN+rVV10": {"on_each_member's_sign": {"agree": 2, "disagree": 0}, "on_each_pair's_order": {"agree": 0, "disagree": 0, "too_close_to_tell": 1}, "mean_difference": 0.015, "mean_absolute_difference_as_percent_of_the_mean_size": 5.1, "mean_absolute_difference_in_changes_between_members_as_percent_of_their_mean_size": null}, "rev-vdW-DF2 against r²SCAN+rVV10": {"on_each_member's_sign": {"agree": 2, "disagree": 0}, "on_each_pair's_order": {"agree": 0, "disagree": 0, "too_close_to_tell": 1}, "mean_difference": -0.01, "mean_absolute_difference_as_percent_of_the_mean_size": 1.1, "mean_absolute_difference_in_changes_between_members_as_percent_of_their_mean_size": null}, "RPBE against r²SCAN+rVV10": {"on_each_member's_sign": {"agree": 2, "disagree": 0}, "on_each_pair's_order": {"agree": 0, "disagree": 0, "too_close_to_tell": 1}, "mean_difference": 0.235, "mean_absolute_difference_as_percent_of_the_mean_size": 26.9, "mean_absolute_difference_in_changes_between_members_as_percent_of_their_mean_size": null}, "ωB97M-V on a cluster against r²SCAN+rVV10": {"on_each_member's_sign": {"agree": 2, "disagree": 0}, "on_each_pair's_order": {"agree": 0, "disagree": 0, "too_close_to_tell": 1}, "mean_difference": 0.205, "mean_absolute_difference_as_percent_of_the_mean_size": 23.4, "mean_absolute_difference_in_changes_between_members_as_percent_of_their_mean_size": null}}}, {"quantity": "the saddle's energy from the gas, in eV", "methods_and_checks": ["Plane-wave PAW DFT on slabs in VASP 6.6.1, with no zero-point terms. A learned potential proposed the structures, r²SCAN+rVV10 converged them, and any other method is a single point on those. This sort of step missed our check against measurements. Against 3 measured activation energies of hydrides' and HCl's sticking on Si(001) and Ge(001), with zero-point terms added and the lowest of our mechanisms for each, r²SCAN+rVV10 was off by 0.33 eV on average (98% of their mean size), and too low in each. On the same structures the error was 0.26 eV (77%) in HSE06-D3(BJ), 0.21 eV (62%) in rev-vdW-DF2, 0.19 eV (57%) in RPBE. An apparent activation energy of sticking is only a rough measure of the saddle's energy from the gas. These checks, and any counts of repeated searches, are from calculations in our DFT code, another code. On our DFT code's structures for 81 cases, VASP's barriers and energies differed from that code's by a mean 0.016 eV in r²SCAN+rVV10 (1.4% of their mean size), by 0.009 eV or less in HSE06-D3(BJ) and RPBE (under 1%), and by 0.031 eV in rev-vdW-DF2 (3%). In the 38 quickest of 64 cases that were repeated whole, r²SCAN+rVV10's values differed by a median 0.013 eV (1%). But three of those searches ended with another path or site, and had values up to fourfold, or 1.5 eV, apart. RPBE has no dispersion term, so can put a state that dispersion binds, as it does a large adsorbed molecule, far too high. The methods' agreement is therefore also counted without it. A value “on a cluster” is a hybrid's on the slab, corrected to the named method on a cluster that is cut from it, and so isn't independent of that hybrid's."], "members": [{"member": "Cl", "note": "Its own record lists a doubt.", "r²SCAN+rVV10": 0.09, "HSE06-D3(BJ)": -0.1, "rev-vdW-DF2": 0.07, "RPBE": 1.19, "ωB97M-V on a cluster": 0.18}, {"member": "H", "note": "Its own record lists a doubt.", "r²SCAN+rVV10": 0.33, "HSE06-D3(BJ)": 0.22, "rev-vdW-DF2": 0.29, "RPBE": 0.94, "ωB97M-V on a cluster": 0.52}], "agreement": {"margin": 0.03, "all methods but RPBE and ωB97M-V on a cluster": {"on_each_member's_sign": {"agree": 1, "disagree": 1}, "on_each_pair's_order": {"agree": 1, "disagree": 0}}, "all methods": {"on_each_member's_sign": {"agree": 1, "disagree": 1}, "on_each_pair's_order": {"agree": 0, "disagree": 1}}, "HSE06-D3(BJ) against r²SCAN+rVV10": {"on_each_member's_sign": {"agree": 1, "disagree": 1}, "on_each_pair's_order": {"agree": 1, "disagree": 0}, "mean_difference": -0.15, "mean_absolute_difference_as_percent_of_the_mean_size": 71.4, "mean_absolute_difference_in_changes_between_members_as_percent_of_their_mean_size": 33.3}, "rev-vdW-DF2 against r²SCAN+rVV10": {"on_each_member's_sign": {"agree": 2, "disagree": 0}, "on_each_pair's_order": {"agree": 1, "disagree": 0}, "mean_difference": -0.03, "mean_absolute_difference_as_percent_of_the_mean_size": 14.3, "mean_absolute_difference_in_changes_between_members_as_percent_of_their_mean_size": 8.3}, "RPBE against r²SCAN+rVV10": {"on_each_member's_sign": {"agree": 2, "disagree": 0}, "on_each_pair's_order": {"agree": 0, "disagree": 1}, "mean_difference": 0.855, "mean_absolute_difference_as_percent_of_the_mean_size": 407.1, "mean_absolute_difference_in_changes_between_members_as_percent_of_their_mean_size": 204.2}, "ωB97M-V on a cluster against r²SCAN+rVV10": {"on_each_member's_sign": {"agree": 2, "disagree": 0}, "on_each_pair's_order": {"agree": 1, "disagree": 0}, "mean_difference": 0.14, "mean_absolute_difference_as_percent_of_the_mean_size": 66.7, "mean_absolute_difference_in_changes_between_members_as_percent_of_their_mean_size": 41.7}}}, {"quantity": "the adsorption energy, in eV", "methods_and_checks": ["Plane-wave PAW DFT on slabs in VASP 6.6.1, with no zero-point terms. A learned potential proposed the structures, r²SCAN+rVV10 converged them, and any other method is a single point on those. This sort of step missed our check against measurements. Against 3 measured activation energies of hydrides' and HCl's sticking on Si(001) and Ge(001), with zero-point terms added and the lowest of our mechanisms for each, r²SCAN+rVV10 was off by 0.33 eV on average (98% of their mean size), and too low in each. On the same structures the error was 0.26 eV (77%) in HSE06-D3(BJ), 0.21 eV (62%) in rev-vdW-DF2, 0.19 eV (57%) in RPBE. An apparent activation energy of sticking is only a rough measure of the saddle's energy from the gas. These checks, and any counts of repeated searches, are from calculations in our DFT code, another code. On our DFT code's structures for 81 cases, VASP's barriers and energies differed from that code's by a mean 0.016 eV in r²SCAN+rVV10 (1.4% of their mean size), by 0.009 eV or less in HSE06-D3(BJ) and RPBE (under 1%), and by 0.031 eV in rev-vdW-DF2 (3%). In the 38 quickest of 64 cases that were repeated whole, r²SCAN+rVV10's values differed by a median 0.013 eV (1%). But three of those searches ended with another path or site, and had values up to fourfold, or 1.5 eV, apart. RPBE has no dispersion term, so can put a state that dispersion binds, as it does a large adsorbed molecule, far too high. The methods' agreement is therefore also counted without it. A value “on a cluster” is a hybrid's on the slab, corrected to the named method on a cluster that is cut from it, and so isn't independent of that hybrid's."], "members": [{"member": "Cl", "note": "Its own record lists a doubt.", "r²SCAN+rVV10": -0.79, "HSE06-D3(BJ)": -0.94, "rev-vdW-DF2": -0.81, "RPBE": -0.08, "ωB97M-V on a cluster": -0.84}, {"member": "H", "note": "Its own record lists a doubt.", "r²SCAN+rVV10": -0.54, "HSE06-D3(BJ)": -0.7, "rev-vdW-DF2": -0.56, "RPBE": 0.21, "ωB97M-V on a cluster": -0.62}], "agreement": {"margin": 0.03, "all methods but RPBE and ωB97M-V on a cluster": {"on_each_member's_sign": {"agree": 2, "disagree": 0}, "on_each_pair's_order": {"agree": 1, "disagree": 0}}, "all methods": {"on_each_member's_sign": {"agree": 1, "disagree": 1}, "on_each_pair's_order": {"agree": 1, "disagree": 0}}, "HSE06-D3(BJ) against r²SCAN+rVV10": {"on_each_member's_sign": {"agree": 2, "disagree": 0}, "on_each_pair's_order": {"agree": 1, "disagree": 0}, "mean_difference": -0.155, "mean_absolute_difference_as_percent_of_the_mean_size": 23.3, "mean_absolute_difference_in_changes_between_members_as_percent_of_their_mean_size": 4.0}, "rev-vdW-DF2 against r²SCAN+rVV10": {"on_each_member's_sign": {"agree": 2, "disagree": 0}, "on_each_pair's_order": {"agree": 1, "disagree": 0}, "mean_difference": -0.02, "mean_absolute_difference_as_percent_of_the_mean_size": 3.0, "mean_absolute_difference_in_changes_between_members_as_percent_of_their_mean_size": 0.0}, "RPBE against r²SCAN+rVV10": {"on_each_member's_sign": {"agree": 1, "disagree": 1}, "on_each_pair's_order": {"agree": 1, "disagree": 0}, "mean_difference": 0.73, "mean_absolute_difference_as_percent_of_the_mean_size": 109.8, "mean_absolute_difference_in_changes_between_members_as_percent_of_their_mean_size": 16.0}, "ωB97M-V on a cluster against r²SCAN+rVV10": {"on_each_member's_sign": {"agree": 2, "disagree": 0}, "on_each_pair's_order": {"agree": 1, "disagree": 0}, "mean_difference": -0.065, "mean_absolute_difference_as_percent_of_the_mean_size": 9.8, "mean_absolute_difference_in_changes_between_members_as_percent_of_their_mean_size": 12.0}}}, {"quantity": "the reaction energy, in eV", "methods_and_checks": ["Plane-wave PAW DFT on slabs in VASP 6.6.1, with no zero-point terms. A learned potential proposed the structures, r²SCAN+rVV10 converged them, and any other method is a single point on those. This sort of step missed our check against measurements. Against 3 measured activation energies of hydrides' and HCl's sticking on Si(001) and Ge(001), with zero-point terms added and the lowest of our mechanisms for each, r²SCAN+rVV10 was off by 0.33 eV on average (98% of their mean size), and too low in each. On the same structures the error was 0.26 eV (77%) in HSE06-D3(BJ), 0.21 eV (62%) in rev-vdW-DF2, 0.19 eV (57%) in RPBE. An apparent activation energy of sticking is only a rough measure of the saddle's energy from the gas. These checks, and any counts of repeated searches, are from calculations in our DFT code, another code. On our DFT code's structures for 81 cases, VASP's barriers and energies differed from that code's by a mean 0.016 eV in r²SCAN+rVV10 (1.4% of their mean size), by 0.009 eV or less in HSE06-D3(BJ) and RPBE (under 1%), and by 0.031 eV in rev-vdW-DF2 (3%). In the 38 quickest of 64 cases that were repeated whole, r²SCAN+rVV10's values differed by a median 0.013 eV (1%). But three of those searches ended with another path or site, and had values up to fourfold, or 1.5 eV, apart. RPBE has no dispersion term, so can put a state that dispersion binds, as it does a large adsorbed molecule, far too high. The methods' agreement is therefore also counted without it. A value “on a cluster” is a hybrid's on the slab, corrected to the named method on a cluster that is cut from it, and so isn't independent of that hybrid's."], "members": [{"member": "Cl", "note": "Its own record lists a doubt.", "r²SCAN+rVV10": -2.66, "HSE06-D3(BJ)": -2.85, "rev-vdW-DF2": -2.47, "RPBE": -1.47, "ωB97M-V on a cluster": -2.75}, {"member": "H", "note": "Its own record lists a doubt.", "r²SCAN+rVV10": -2.71, "HSE06-D3(BJ)": -2.91, "rev-vdW-DF2": -2.53, "RPBE": -1.88, "ωB97M-V on a cluster": -2.8}], "agreement": {"margin": 0.03, "all methods but RPBE and ωB97M-V on a cluster": {"on_each_member's_sign": {"agree": 2, "disagree": 0}, "on_each_pair's_order": {"agree": 1, "disagree": 0}}, "all methods": {"on_each_member's_sign": {"agree": 2, "disagree": 0}, "on_each_pair's_order": {"agree": 1, "disagree": 0}}, "HSE06-D3(BJ) against r²SCAN+rVV10": {"on_each_member's_sign": {"agree": 2, "disagree": 0}, "on_each_pair's_order": {"agree": 1, "disagree": 0}, "mean_difference": -0.195, "mean_absolute_difference_as_percent_of_the_mean_size": 7.3, "mean_absolute_difference_in_changes_between_members_as_percent_of_their_mean_size": 20.0}, "rev-vdW-DF2 against r²SCAN+rVV10": {"on_each_member's_sign": {"agree": 2, "disagree": 0}, "on_each_pair's_order": {"agree": 1, "disagree": 0}, "mean_difference": 0.185, "mean_absolute_difference_as_percent_of_the_mean_size": 6.9, "mean_absolute_difference_in_changes_between_members_as_percent_of_their_mean_size": 20.0}, "RPBE against r²SCAN+rVV10": {"on_each_member's_sign": {"agree": 2, "disagree": 0}, "on_each_pair's_order": {"agree": 1, "disagree": 0}, "mean_difference": 1.01, "mean_absolute_difference_as_percent_of_the_mean_size": 37.6, "mean_absolute_difference_in_changes_between_members_as_percent_of_their_mean_size": 720.0}, "ωB97M-V on a cluster against r²SCAN+rVV10": {"on_each_member's_sign": {"agree": 2, "disagree": 0}, "on_each_pair's_order": {"agree": 1, "disagree": 0}, "mean_difference": -0.09, "mean_absolute_difference_as_percent_of_the_mean_size": 3.4, "mean_absolute_difference_in_changes_between_members_as_percent_of_their_mean_size": 0.0}}}]}